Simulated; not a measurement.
{"formula": "Ac3VN5", "space_group": "I4/mcm", "property": "relaxed structure and formation energy", "method": {"name": "r²SCAN", "program": "dft", "known_error": "On compounds other than oxides and halides in our tests, it missed measured formation enthalpies by 0.06 eV per atom and volumes by 1.6% on average."}, "notes": ["A learned potential took the relaxation's first steps, and DFT finished it. No distortion of lower symmetry was looked for, except any that an order of spins or orbitals brings, so the crystal may be unstable against one.", "The values with spin–orbit coupling rest on a further run, with no atom moved and the spins started along c. All the others leave it out.", "The hull is built from a list of measured and predicted phases of these elements, in the same method. Most of those were relaxed by a learned potential and then loosely by DFT, which in a few left the potential's cell as it was.", "In our tests the cohesive energies of 22 transition metals missed by 0.4 eV per atom on average, and a compound carries its elements' errors in proportion.", "The states at the Fermi level are averaged over about 0.1 eV.", "A label such as Ac1 counts that element's sites, in the structure's order.", "The formation energy is relative to fcc Ac, bcc V and N₂ molecules.", "Our list of phases has no other structure of this formula, so none was compared.", "Actinium has no stable isotope, so this crystal is radioactive.", "r²SCAN can give a metal moments that are too large, or that the real one lacks, and can choose the wrong order."], "structure": {"cell": {"a": 7.138, "c": 11.645}, "sites": [["Ac", "4a", 0, 0, 0.25], ["Ac", "8h", 0.1751, 0.6751, 0], ["V", "4b", 0, 0.5, 0.25], ["N", "4c", 0, 0, 0], ["N", "16l", 0.1399, 0.6399, 0.3461]], "relaxed_in": "r²SCAN", "before_relaxation": {"source": "a calculated one from the Alexandria database", "space_group": "I4/mcm", "cell": {"a": 7.149, "c": 11.697}, "sites": [["Ac", "4a", 0, 0, 0.25], ["Ac", "8h", 0.1752, 0.6752, 0], ["V", "4b", 0, 0.5, 0.25], ["N", "4c", 0, 0, 0], ["N", "16l", 0.141, 0.641, 0.3464]]}}, "values": {"formation_energy_eV_per_atom": -1.36, "energy_above_hull_meV_per_atom": 0, "cohesive_energy_eV_per_atom": 5.71, "band_gap_eV": 0.0, "states_at_fermi_level_per_eV_per_atom": 0.32, "unenhanced_sommerfeld_coefficient_mJ_per_K2_per_mol_of_atoms": 0.75, "density_g_per_cm3": 8.98, "volume_Å3_per_atom": 16.48, "magnetic_order": "ferromagnetic", "kind_of_order_is_decided_in_this_method": true, "net_moment_μB_per_formula_unit": 0.99, "formation_energy_with_spin_orbit_eV_per_atom": -1.36, "band_gap_with_spin_orbit_eV": 0.0, "states_at_fermi_level_with_spin_orbit_per_eV_per_atom": 0.33, "dimensions_of_bonding": 3, "is_polar": false, "nearest_neighbours_Å": {"V–N": 1.8, "Ac–N": 2.59}, "neighbours": {"Ac1": "10 N (2 at 2.91 and 8 at 2.98 Å), 4 V at 3.57 Å and 8 Ac at 3.93 Å", "Ac2": "8 N (2 at 2.59, 2 at 2.63 and 4 at 2.89 Å), 2 V at 3.41 Å and 9 Ac (1 at 3.53, 4 at 3.73 and 4 at 3.93 Å)", "V": "4 N at 1.80 Å and 8 Ac (4 at 3.41 and 4 at 3.57 Å) [VN₄ tetrahedron, angles 103 to 113°]", "N1": "6 Ac (4 at 2.63 and 2 at 2.91 Å)", "N2": "1 V at 1.80 Å and 5 Ac (1 at 2.59, 2 at 2.89 and 2 at 2.98 Å)"}, "lowest_mixture_of_other_formulas": [{"formula": "Ac3V2N6", "space_group": "I4/mmm", "share_of_atoms": 0.611, "formation_energy_eV_per_atom": -1.418, "structure_is_by_analogy": true}, {"formula": "AcN", "space_group": "P6_3mc", "share_of_atoms": 0.222, "formation_energy_eV_per_atom": -1.291, "structure_is_from": "the Materials Project"}, {"formula": "AcN2", "space_group": "C2/c", "share_of_atoms": 0.167, "formation_energy_eV_per_atom": -0.937, "structure_is_from": "Alexandria"}], "energy_above_that_mixture_meV_per_atom": -51}, "notes_on_the_results": {"notes": ["Through its 10 N, Ac1 shares faces with 8 Ac, edges with 4 Ac and 4 V, and corners with 10 Ac. Through its 8 N, Ac2 shares faces with 9 Ac, edges with 2 V, and corners with 6 Ac and 2 V. Through its 4 N, V shares edges with 8 Ac, and corners with 4 Ac.", "The relaxed crystal is itself among the listed phases, one from Alexandria."]}, "run_times": {"relaxation_and_ground_state": ["The learned potential PET-OMat, first guess at the structure, which DFT may not use (18 atoms): 13 s on 4 vCPUs (AMD EPYC).", "r²SCAN single point, 4 runs (18 atoms): from 38 s (5×5×5 k-mesh, light settings) to 1.9 min (128 k-points, spin-polarised, light settings) on 4 vCPUs (Intel Xeon), summing to 5.2 min.", "r²SCAN single point, 10 runs (spin-polarised): from 39 s (18 atoms, 5×5×5 k-mesh, light settings) to 3.1 min (72 atoms, 32 k-points, light settings) on 16 vCPUs (Intel Xeon), summing to 14 min.", "r²SCAN relaxation (18 atoms, 128 k-points, spin-polarised, 7 steps): 4.1 min on 16 vCPUs (Intel Xeon).", "r²SCAN single point with band energies, 3 runs (18 atoms, 300 k-points, spin-polarised): from 42 s (bands at 25 k-points) to 1.7 min (bands at 94 k-points) on 16 vCPUs (Intel Xeon), summing to 3.5 min.", "r²SCAN single point with density of states (18 atoms, 75 k-points, 600-point k-mesh for the density of states, spin-polarised): 46 s on 16 vCPUs (Intel Xeon).", "r²SCAN+SOC single point with density of states (18 atoms, 75 k-points, 600-point k-mesh for the density of states): 6.5 min on 16 vCPUs (Intel Xeon).", "Together these used 8.0 vCPU-hours."]}}